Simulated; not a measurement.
{"formula": "LiEu2(CN2)Br3", "space_group": "Fd-3m", "property": "dielectric response", "method": {"name": "r²SCAN finite displacements for the vibrations and the Born charges, by forces and Berry phases, and HSE06 perturbation theory for the electronic permittivity, at 0 K, in its magnetic order", "program": "dft", "known_error": "In our tests of this method on magnetic insulators in which HSE06 gave a value, most of them with a U, the electronic permittivity was typically 5% from the measured one (12 crystals, whose mean errors reached 10%), and the static one typically 7% (15, many measured at room temperature, whose mean errors reached 21%)."}, "notes": ["Perturbation theory here doesn't take r²SCAN with spin, so the electronic permittivity is HSE06's, on the same structure. In our tests HSE06's electronic permittivity was 5% below the measured one in MnO, but 20 and 51% above it in two compounds of Eu.", "The indices and the reflectance, at normal incidence, hold well below the gap and above the vibrations, and the polarisability is by Clausius and Mossotti's relation.", "Tensors have x along a and y in the plane of a and b, and a Born tensor is that of the atom at its site's listed position, with a row for each direction of the field.", "The listed frequencies are harmonic, at Γ and transverse, with each degenerate set given once. Stability away from Γ wasn't calculated.", "The remaining notes are on the crystal's structure and ground state.", "r²SCAN can make the volume of a compound of divalent Eu 5% too small.", "r²SCAN puts europium's filled 4f states too high, so the real gap may be much wider than r²SCAN's.", "r²SCAN can choose the wrong magnetic order, or give one to a crystal that really has none."], "caution": "Some of these results are doubtful; see the notes after them.", "structure": {"origin_choice": 2, "cell": {"a": 14.504}, "sites": [["Li", "16c", 0, 0, 0], ["Eu", "32e", 0.2781, 0.2781, 0.2781], ["C", "16d", 0.5, 0.5, 0.5], ["N", "32e", 0.4512, 0.4512, 0.4512], ["Br", "48f", 0.3224, 0.125, 0.125]], "relaxed_in": "r²SCAN", "starting_structure": "a calculated one from the Materials Project"}, "values": {"static_permittivity": 12.2, "electronic_permittivity": 3.69, "ionic_permittivity": 8.51, "refractive_index": 1.92, "principal_refractive_indices": [1.92, 1.92, 1.92], "birefringence": 0.0, "reflectance_below_the_gap": 0.099, "electronic_polarisability_Å3_per_formula_unit": 21.5, "static_permittivity_tensor": [[12.2, 0, 0], [0, 12.2, 0], [0, 0, 12.2]], "electronic_permittivity_tensor": [[3.69, 0, 0], [0, 3.69, 0], [0, 0, 3.69]], "born_charges_e": [{"site": "Li", "mean": 1.26, "tensor": [[1.26, -0.06, -0.06], [-0.06, 1.26, -0.06], [-0.06, -0.06, 1.26]]}, {"site": "Eu", "mean": 2.6, "tensor": [[2.6, -0.02, -0.02], [-0.02, 2.6, -0.02], [-0.02, -0.02, 2.6]]}, {"site": "C", "mean": 1.67, "tensor": [[1.67, 1.8, 1.8], [1.8, 1.67, 1.8], [1.8, 1.8, 1.67]]}, {"site": "N", "mean": -2.16, "tensor": [[-2.16, -0.78, -0.78], [-0.78, -2.16, -0.78], [-0.78, -0.78, -2.16]]}, {"site": "Br", "mean": -1.27, "tensor": [[-1.02, 0, 0], [0, -1.4, -0.07], [0, -0.07, -1.4]]}], "infrared_active_frequencies_cm-1": [56, 80, 86, 111, 158, 220, 230, 285, 650, 2063], "permittivity_that_each_adds": [4.52, 0.02, 0.01, 0.62, 1.63, 1.45, 0.0, 0.14, 0.03, 0.08], "other_optical_frequencies_cm-1": [38, 43, 49, 58, 63, 65, 66, 80, 85, 87, 92, 94, 102, 102, 114, 115, 122, 124, 139, 176, 205, 238, 253, 258, 270, 288, 292, 314, 645, 647, 1302, 1309, 2125], "highest_polar_longitudinal_frequency_cm-1": 2086}, "ground_state": {"method": "r²SCAN", "program": "dft", "energy_above_hull_meV_per_atom": 0, "magnetic_order": "ferromagnetic"}, "notes_on_the_results": {"notes": ["Those differ slightly, which adds to the error of any difference between the runs, and can by itself fail a check.", "Of the 8.51 that the ions add to the mean permittivity, 4.52 comes from the vibration at 56 cm⁻¹ (kinetic energy 63% Br and 33% Eu), 1.63 from that at 158 cm⁻¹ (97% Li) and 1.45 from that at 220 cm⁻¹ (41% Li, 37% N and 16% C). The polar vibrations' mean frequency, weighted by what each adds and taken over inverse squares, is 73 cm⁻¹.", "The lowest optical vibration's kinetic energy is 58% Eu and 39% Br, and the highest one's 70% C and 30% N.", "Where the gap without exact exchange is narrow or closed, as it is here, HSE06's electronic permittivity can be far off.", "The structure's symmetry forbids piezoelectricity.", "For comparison, the crystal was relaxed again and calculated wholly in PBEsol, with a U of 8.8 eV on Eu. Its volume there is 1.9% smaller. Its gap on the k-mesh is then 3.70 eV. That gives a mean electronic permittivity of 4.00 and a static one of 12.6, with the lowest vibration at 37 cm⁻¹. That relaxation, and any run in PBEsol with phonons or Berry phases, count in this record's times, but not in its values."]}, "run_times": {"this_property": ["r²SCAN finite-difference Γ-point phonons with their ground state (36 atoms, 3×3×3 k-mesh, spin-polarised): 6.8 min on 16 vCPUs (AMD EPYC).", "r²SCAN single point with Berry-phase polarisation, 10 runs (36 atoms, 4×4×4 k-mesh, spin-polarised): 24 s to 3.0 min each on 16 vCPUs, summing to 15 min.", "HSE06 single point (36 atoms, 16 k-points, spin-polarised): 96 s on 16 vCPUs (AMD EPYC).", "HSE06 DFPT permittivity and Born charges with their ground state (36 atoms, 16 k-points, further k-points of its own for the field's response, spin-polarised): 10 min on 32 vCPUs (AMD EPYC).", "r²SCAN finite-difference Γ-point phonons with their ground state (36 atoms, 5×5×5 k-mesh, spin-polarised): 39 min on 16 vCPUs (AMD EPYC).", "PBEsol+U single point (36 atoms, 16 k-points, spin-polarised): 26 s on 4 vCPUs (AMD EPYC).", "PBEsol+U single point (36 atoms, 4×4×4 k-mesh, spin-polarised): 19 s on 16 vCPUs (AMD EPYC).", "PBEsol+U relaxation (36 atoms, 16 k-points, spin-polarised, 5 steps): 26 s on 16 vCPUs (AMD EPYC).", "PBEsol+U single point with band energies, 2 runs (36 atoms, 4×4×4 k-mesh, bands at 8 k-points, spin-polarised): 19 to 24 s each on 16 vCPUs (AMD EPYC).", "PBEsol+U DFPT Γ-point phonons, permittivity and Born charges with their ground state (36 atoms, 16 k-points, further k-points of its own for the field's response, spin-polarised): 2.4 min on 16 vCPUs (AMD EPYC).", "Together these used 23 vCPU-hours."]}}